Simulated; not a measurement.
{"material": "AuSn with Co on 2 of 10 Au sites", "family": "alloyed compounds of solder joints and wire bonds", "design": {"compound": "AuSn", "pad_additive": "Co", "pad_percent": 20, "solder_additive": "none", "solder_percent": 20}, "formula": "Au4CoSn5", "started_from": "a measured structure of the plain compound (Zeitschrift für Physikalische Chemie, Abteilung B: Chemie der Elementarprozesse, Aufbau der Materie 14, 91, 1931; Crystallography Open Database 1510301)", "space_group_of_that_start": "P6_3/mmc", "method": "r²SCAN, at 0 K, with the cell and atoms relaxed and without spin–orbit coupling", "check_against_measurements": {"summary": "For plain compounds the change of volume passed its check against diffraction, where differences between two missed by 1.6 percentage points (root mean square, 106 crystals), or 2.1 for those of Fe and Co (19). So did an additive's effect on it in alloys without Fe or Co, missing by 0.8 in 10 series. The heat was compared with calorimetry on 52 crystals, and on 11 additions, whose effects it missed by 3.7 kJ for each mole of atoms, against a bar of 2.5, and the energy above rivals is unchecked.", "properties": {"change of volume": {"bar": "missed, with an error in an additive's effect of 1.01 percentage points in alloys with Fe or Co, the only ones that missed, against a bar of 1 and 1.7 for predicting no change", "least_change_taken_as_resolved": "2.2 percentage points"}, "heat of reaction": {"bar": "missed, with an error in a change of 11 kJ for each mole of atoms, against a bar of 8 and 27 for predicting no change", "least_change_taken_as_resolved": "11.1 kJ/mol of atoms"}}}, "warnings": "The compound is in the lowest of the ordered structures that were tried, which isn't always the one that is known, and it may form only when hot or under pressure. Most measured compounds of Cu, Ni, Fe and Co give out more heat than is calculated, so a positive heat needn't mean that one doesn't form. The rivals are the elements and a list of binary compounds, calculated in the same way, with no solid solutions or ternary compounds. Phonons aren't tested.", "volume_change_on_forming_from_the_solid_elements_percent": -1.54, "heat_of_formation_kJ_per_mole_of_atoms": -13.79, "energy_above_its_rivals_kJ_per_mole_of_atoms": 2.33, "rivals_lowest_mixture_by_shares_of_the_atoms": {"Co": 0.1, "AuSn": 0.6, "AuSn2": 0.3}, "largest_move_of_an_atom_on_relaxing_angstrom": 0.28, "largest_strain_of_the_cells_shape_percent": 1.1, "passes_the_test_of_stability": true, "test_of_stability": "On relaxing, no atom moves by over 0.6 Å and the cell's shape strains by at most 12%. The crystal also lies at most 5 kJ for each mole of atoms above its rivals, or, if the compound without additives already lies above its own rivals, at most 5 kJ more than that.", "volume_cubic_angstrom_per_atom": 21.524, "density_g_per_cm3": 11.112, "structure_before_relaxing": {"cell_angstrom": [[6.9233, 0.0, 0.0], [0.0, 7.3911, 0.0], [-0.3478, -3.6956, 8.4008]], "symbols": ["Au", "Au", "Sn", "Sn", "Au", "Au", "Sn", "Sn", "Au", "Au", "Sn", "Sn", "Au", "Co", "Sn", "Sn", "Au", "Co", "Sn", "Sn"], "fractional_positions": [[0.8, 0.4, 0.8], [0.5, 0.5, 0.0], [0.45, 0.18333, 0.7], [0.15, 0.61667, 0.9], [0.6, 0.8, 0.6], [0.3, 0.9, 0.8], [0.25, 0.58333, 0.5], [0.95, 0.01667, 0.7], [0.0, 0.0, 0.0], [0.7, 0.1, 0.2], [0.65, 0.78333, 0.9], [0.35, 0.21667, 0.1], [0.4, 0.2, 0.4], [0.1, 0.3, 0.6], [0.05, 0.98333, 0.3], [0.75, 0.41667, 0.5], [0.2, 0.6, 0.2], [0.9, 0.7, 0.4], [0.85, 0.38333, 0.1], [0.55, 0.81667, 0.3]]}, "structure_after_relaxing": {"cell_angstrom": [[6.9531, 0.0234, -0.0165], [0.0247, 7.3204, 0.0015], [-0.3814, -3.6602, 8.4576]], "symbols": ["Au", "Au", "Sn", "Sn", "Au", "Au", "Sn", "Sn", "Au", "Au", "Sn", "Sn", "Au", "Co", "Sn", "Sn", "Au", "Co", "Sn", "Sn"], "fractional_positions": [[0.79812, 0.37918, 0.78964], [0.5, 0.5, 0.0], [0.42783, 0.18922, 0.69658], [0.14446, 0.59584, 0.88247], [0.60271, 0.79101, 0.59488], [0.30583, 0.90091, 0.80307], [0.21351, 0.57975, 0.50596], [0.96323, 0.00511, 0.66987], [-0.0, -0.0, 0.0], [0.69417, 0.09909, 0.19693], [0.65867, 0.77765, 0.89507], [0.34133, 0.22235, 0.10493], [0.39729, 0.20899, 0.40512], [0.10261, 0.30148, 0.60226], [0.03677, 0.99489, 0.33013], [0.78649, 0.42025, 0.49404], [0.20188, 0.62082, 0.21036], [0.89739, 0.69852, 0.39774], [0.85554, 0.40416, 0.11753], [0.57217, 0.81078, 0.30342]]}, "additives_sites": "One ordered arrangement, the lowest that the learned potential PET-MAD found on relaxing candidates. It also gave the starting volume.", "moments_from_a_parallel_start_bohr_magnetons": [0.01, 0.01, -0.0, -0.01, 0.01, 0.0, -0.01, -0.01, 0.01, 0.0, -0.0, -0.0, 0.01, 0.95, -0.01, -0.01, 0.01, 0.95, -0.01, -0.0], "unused_percentage": "Where the design's additive is \"none\", nothing is added, and the percentage beside it has no effect.", "run_times": ["search of arrangements with the learned potential PET-MAD (20 atoms): 40 s on 16 vCPUs (AMD EPYC).", "r²SCAN relaxation of the cell (20 atoms): 1,444 s on 16 vCPUs (AMD EPYC).", "r²SCAN relaxation of the cell (20 atoms): 1,191 s on 60 vCPUs (AMD EPYC)."]}